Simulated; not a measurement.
{"formula": "AgGaSiSe4", "space_group": "I-4", "property": "point defect", "of": {"defect": "N on Se's site"}, "method": {"name": "DD-RSH-CAM supercell at one k-point, with the atoms held where r²SCAN+rVV10 left them after a search in PBEsol, and corrected for its size", "program": "VASP 6.6.1, with our DFT code for the band gap and the permittivities, and pydefect 0.10.1 for the correction", "known_error": "Four deep acceptors' levels were 0.4 to 1.2 eV deeper than measured."}, "notes": ["Charges from +1 to −1 were calculated, in a supercell of 56 atoms whose images lie 11.5 Å apart. There, at one mean-value k-point, away from Γ, VASP relaxed ten defect structures with PBEsol, and then, with r²SCAN+rVV10, the best at each charge that the defect held. A relaxation stops, often at its first step in the second functional, once it is predicted to gain under 4 meV more in the first or 8 meV in the second, and that gain is counted. One that runs out of steps may have up to 50 meV left. The size correction (after Kumagai and Oba) uses a static permittivity of 9.3 to 10.0 by axis.", "Only the nearest neighbours are listed, so longer bonds may be left out.", "The remaining notes are on the crystal's structure and ground state.", "r²SCAN+rVV10 puts Cu's and Ag's filled d levels too high, so such a compound's gap is typically 0.6 to 1.1 eV too narrow, and can close."], "caution": "Some of these results are doubtful; see the notes after them.", "structure": {"cell": {"a": 5.749, "c": 10.253}, "sites": [["Ag", "2a", 0, 0, 0], ["Ga", "2c", 0, 0.5, 0.25], ["Si", "2b", 0, 0, 0.5], ["Se", "8g", 0.2146, 0.2336, 0.6346]], "relaxed_in": "r²SCAN+rVV10", "starting_structure": "a guess, made by putting other elements into a structure that a learned potential had relaxed, and scaling its cell"}, "values": {"host_band_gap_eV": 3.09, "stable_charges": [0, -1], "transition_levels": [{"charges": "0/-1", "above_valence_band_eV": 0.54, "below_conduction_band_eV": 2.56}]}, "ground_state": {"method": "r²SCAN+rVV10", "program": "our DFT code", "energy_above_hull_meV_per_atom": 0, "magnetic_order": "none"}, "notes_on_the_results": {"notes": ["VASP then ran DD-RSH-CAM on three of the defect's structures and on the perfect cell, with the atoms held. Those are the states that were stable in r²SCAN or might become so, and the hybrid hasn't tested any other charge. The valence-band top is the perfect cell's highest level, moved by r²SCAN's step from its k-point to the true top, and the gap of 3.1 eV is DD-RSH-CAM's by our DFT code. DD-RSH-CAM's share of exact exchange falls from 100% at short range to 14% at long range, which is the inverse of the crystal's electronic permittivity, and is half way between at 0.4 Å.", "As the Fermi level rises through the gap, the defect's charge goes from 0 to −1. (0/−1) lies 0.54 eV above the valence-band top and 2.56 eV below the conduction-band bottom. No positive state was found to be stable in the gap (though the crossing (+1/0) lies only 0.33 eV inside the valence band).", "Counting from the valence-band top, the study from r²SCAN+rVV10's energies, in HSE06's gap of 2.6 eV, has (0/−1) at 0.14 eV. That puts (0/−1) 2.50 eV below HSE06's conduction-band bottom.", "At a charge of −1, it has 1 Si at 1.66 Å, 1 Ga at 1.86 Å and 1 Ag at 2.22 Å, where Se had 1 Si at 2.29 Å, 1 Ga at 2.43 Å and 1 Ag at 2.63 Å, and lies 0.5 Å off the site. At a charge of 0, with one unpaired electron and 52% of the atoms' spin on one N, it has 1 Si at 1.67 Å, 1 Ga at 1.89 Å and 1 Ag at 2.20 Å, where Se had 1 Si at 2.29 Å, 1 Ga at 2.43 Å and 1 Ag at 2.63 Å, and lies 0.6 Å off the site.", "At a charge of 0, DD-RSH-CAM leaves a force of 1.7 eV/Å, net of any in the perfect cell, on an atom, so that state might gain up to some tenths of an eV by relaxing."]}, "run_times": {"this_property": ["Our DFT code, r²SCAN DFPT permittivity and Born charges with their ground state (7 atoms, 5×5×5 k-mesh, further k-points of its own for the field's response): 17 s on 16 vCPUs (AMD EPYC).", "Our DFT code, RPA@r²SCAN dielectric matrix at one q-point with its ground state (7 atoms, 4 k-points, 707 empty bands, 150 eV screening cutoff): 12 s on 16 vCPUs (Intel Xeon).", "Our DFT code, DD-RSH-CAM single point (7 atoms, 4×4×4 k-mesh): 19 s on 16 vCPUs (AMD EPYC).", "Our DFT code, DD-RSH-CAM's screened stand-in single point with band energies (7 atoms, 4×4×4 k-mesh, bands at 3 k-points): 34 s on 16 vCPUs (AMD EPYC).", "Our DFT code, r²SCAN single point, 2 runs (7 atoms): 9 s (4×4×4 k-mesh) and 13 s (245 k-points) on 4 vCPUs (AMD EPYC).", "Our DFT code, r²SCAN single point with band energies, 2 runs (7 atoms, 4×4×4 k-mesh): 8 s (bands at 13 k-points) and 14 s (bands at 63 k-points) on 4 vCPUs (AMD EPYC).", "Our DFT code, HSE06 single point with band energies (7 atoms, 4×4×4 k-mesh, bands at 3 k-points): 2.2 min on 16 vCPUs (Intel Xeon).", "Our DFT code, r²SCAN single point with band energies (7 atoms, 5×5×5 k-mesh, bands at 4 k-points): 14 s on 4 vCPUs (Intel Xeon).", "Our DFT code, r²SCAN DFPT Γ-point phonons, permittivity and Born charges with their ground state (7 atoms, 5×5×5 k-mesh, further k-points of its own for the field's response): 51 s on 16 vCPUs (Intel Xeon).", "pydefect, finite-size charge corrections, 13 runs: 2 to 3 s each on 4 vCPUs, summing to 28 s.", "Its runs, timed or not, include those on the perfect crystal, and the semilocal search for the defect's structures."]}}